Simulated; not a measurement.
{"material": "amorphous Ga₀.₉Be₀.₁O₁.₀₅N₀.₂₆ on GaN", "family": "amorphous insulators on GaN and silicon carbide", "design": {"channel": "GaN", "host": "Ga", "guest": "Be", "share": 0.1, "nitrogen": 0.2}, "what": "one periodic stack of amorphous Ga₀.₉Be₀.₁O₁.₀₅N₀.₂₆ and GaN(0001), with two interfaces", "formula": "Be6Ga173H18N137O69", "method": "Quenched from the melt with the learned potential PET-MAD, and partly relaxed in r²SCAN with the channel's inner planes held. The barriers use this stack's line-up, HSE06 edges for the channel, and dielectric-dependent PBE0 edges for the vibrating glass. The channel is two mirrored halves, whose backs are capped with hydrogen and face each other across a gap.", "check_against_measurements": {"summary": "Barriers for holes were compared with 18 photoemission values from three groups, mostly of simple oxides on GaN. A change of insulator within one group's values was 0.63 eV off, against 1.03 eV for predicting no change, but among the metal oxides alone it was hardly better than predicting no change. Barriers for electrons failed the same check (1.6 eV off, no better than no change), and oxynitrides, the interface's own dipole and the other properties are unchecked.", "properties": {"barrier for holes": {"bar": "missed, with an error in a change of 0.63 eV, where 0.5 was allowed and predicting no change gives 1.03", "least_change_taken_as_resolved": "0.65 eV"}}, "failed": {"barrier for electrons": "an error in a change of 1.63 eV, against a bar of 0.50 and 1.60 for predicting no change"}}, "known_limit": "Against 12 measured cases on GaN and SiC, ten of this method's conduction edges were within about 0.8 eV, as often high as low. MgO's was about 3 eV too low, and that of an oxide of Al and Ti 1.5 eV too high. So a change in the barrier for electrons between insulators was no better than predicting none.", "caveats": ["By our own rule, a cell is partly crystallised if its cations' strongest Bragg peak is over half a perfect crystal's. Glassy ones have 0.15 to 0.4 of it, and some lie between.", "The hybrid's gaps of these glasses can miss those of real films by about 2 eV either way. Silica's is 9.9 eV against a measured 8.9 (Afanas'ev and Stesmans, 2000), and MgO's barriers on GaN are 2.3 eV for holes and 0.1 for electrons, against a measured 1.2 and 2.8 (Supardan and colleagues, 2019)."], "against_photoemission": "This very pair wasn't compared. In the check's Ga₂O₃ on GaN, the insulator's conduction edge over the channel's valence edge is 0.38 eV below one group's measured value, and the barrier for holes is within 0.1 eV of one group's measured value. Nitrogen moves the valence edge, and this design may miss by another amount.", "quench_ps": 14.1, "partly_crystallised": false, "strongest_bragg_peak_of_the_cations": 0.225, "barriers_ev": {"electrons": 0.304, "holes": 0.582}, "r2scan_gap_at_one_k_point_ev": 1.663, "largest_force_left_ev_angstrom": 0.112, "structure_from_learned_potential": {"lattice_angstrom": [[9.567, 5.524, 0.0], [-9.567, 5.524, 0.0], [0.0, 0.0, 47.778]], "sites_fractional": [["Ga", 0.9934, 0.5044, 0.5877], ["Ga", 0.161, 0.836, 0.5871], ["Ga", 0.0018, 0.0078, 0.5877], ["Ga", 0.1615, 0.3395, 0.5863], ["Ga", 0.3301, 0.6709, 0.5875], ["Ga", 0.3316, 0.1711, 0.5859], ["Ga", 0.499, 0.5027, 0.589], ["Ga", 0.6624, 0.8352, 0.5869], ["Ga", 0.4936, 0.0021, 0.5862], ["Ga", 0.6627, 0.3356, 0.5848], ["Ga", 0.8291, 0.6731, 0.5857], ["Ga", 0.8273, 0.1691, 0.59], ["N", 0.1625, 0.6692, 0.5742], ["N", 0.3262, 0.0016, 0.5734], ["N", 0.1661, 0.1742, 0.5734], ["N", 0.3329, 0.5047, 0.575], ["N", 0.4962, 0.8359, 0.5734], ["N", 0.4969, 0.3374, 0.5733], ["N", 0.6615, 0.6685, 0.5734], ["N", 0.8319, 0.0038, 0.5753], ["N", 0.6627, 0.168, 0.5732], ["N", 0.8293, 0.505, 0.5734], ["N", 0.997, 0.8386, 0.5737], ["N", 0.9936, 0.337, 0.5741], ["Ga", 0.1662, 0.6668, 0.5332], ["Ga", 0.3326, 0.0, 0.5327], ["Ga", 0.1665, 0.1675, 0.5328], ["Ga", 0.3339, 0.5008, 0.5335], ["Ga", 0.4995, 0.8334, 0.5329], ["Ga", 0.4996, 0.3343, 0.5326], ["Ga", 0.6655, 0.6665, 0.5328], ["Ga", 0.8333, 0.0009, 0.5337], ["Ga", 0.6669, 0.1665, 0.5328], ["Ga", 0.8335, 0.5007, 0.5326], ["Ga", 1.0, 0.8343, 0.5328], ["Ga", 0.9984, 0.3334, 0.5333], ["N", 0.0, 0.5, 0.5195], ["N", 0.1667, 0.8333, 0.5195], ["N", 0.0, 0.0, 0.5195], ["N", 0.1667, 0.3333, 0.5195], ["N", 0.3333, 0.6667, 0.5195], ["N", 0.3333, 0.1667, 0.5195], ["N", 0.5, 0.5, 0.5195], ["N", 0.6667, 0.8333, 0.5195], ["N", 0.5, 0.0, 0.5195], ["N", 0.6667, 0.3333, 0.5195], ["N", 0.8333, 0.6667, 0.5195], ["N", 0.8333, 0.1667, 0.5195], ["Ga", 0.0, 0.5, 0.4785], ["Ga", 0.1667, 0.8333, 0.4785], ["Ga", 0.0, 0.0, 0.4785], ["Ga", 0.1667, 0.3333, 0.4785], ["Ga", 0.3333, 0.6667, 0.4785], ["Ga", 0.3333, 0.1667, 0.4785], ["Ga", 0.5, 0.5, 0.4785], ["Ga", 0.6667, 0.8333, 0.4785], ["Ga", 0.5, 0.0, 0.4785], ["Ga", 0.6667, 0.3333, 0.4785], ["Ga", 0.8333, 0.6667, 0.4785], ["Ga", 0.8333, 0.1667, 0.4785], ["N", 0.1667, 0.6667, 0.4651], ["N", 0.3333, 1.0, 0.4651], ["N", 0.1667, 0.1667, 0.4651], ["N", 0.3333, 0.5, 0.4651], ["N", 0.5, 0.8333, 0.4651], ["N", 0.5, 0.3333, 0.4651], ["N", 0.6667, 0.6667, 0.4651], ["N", 0.8333, 1.0, 0.4651], ["N", 0.6667, 0.1667, 0.4651], ["N", 0.8333, 0.5, 0.4651], ["N", 0.0, 0.8333, 0.4651], ["N", 1.0, 0.3333, 0.4651], ["Ga", 0.1667, 0.6667, 0.4242], ["Ga", 0.3333, 1.0, 0.4242], ["Ga", 0.1667, 0.1667, 0.4242], ["Ga", 0.3333, 0.5, 0.4242], ["Ga", 0.5, 0.8333, 0.4242], ["Ga", 0.5, 0.3333, 0.4242], ["Ga", 0.6667, 0.6667, 0.4242], ["Ga", 0.8333, 1.0, 0.4242], ["Ga", 0.6667, 0.1667, 0.4242], ["Ga", 0.8333, 0.5, 0.4242], ["Ga", 0.0, 0.8333, 0.4242], ["Ga", 1.0, 0.3333, 0.4242], ["N", 0.0, 0.5, 0.4108], ["N", 0.1667, 0.8333, 0.4108], ["N", 0.0, 0.0, 0.4108], ["N", 0.1667, 0.3333, 0.4108], ["N", 0.3333, 0.6667, 0.4108], ["N", 0.3333, 0.1667, 0.4108], ["N", 0.5, 0.5, 0.4108], ["N", 0.6667, 0.8333, 0.4108], ["N", 0.5, 0.0, 0.4108], ["N", 0.6667, 0.3333, 0.4108], ["N", 0.8333, 0.6667, 0.4108], ["N", 0.8333, 0.1667, 0.4108], ["Ga", 0.0, 0.5, 0.3698], ["Ga", 0.1667, 0.8333, 0.3698], ["Ga", 0.0, 0.0, 0.3698], ["Ga", 0.1667, 0.3333, 0.3698], ["Ga", 0.3333, 0.6667, 0.3698], ["Ga", 0.3333, 0.1667, 0.3698], ["Ga", 0.5, 0.5, 0.3698], ["Ga", 0.6667, 0.8333, 0.3698], ["Ga", 0.5, 0.0, 0.3698], ["Ga", 0.6667, 0.3333, 0.3698], ["Ga", 0.8333, 0.6667, 0.3698], ["Ga", 0.8333, 0.1667, 0.3698], ["N", 0.1667, 0.6667, 0.3564], ["N", 0.3333, 1.0, 0.3564], ["N", 0.1667, 0.1667, 0.3564], ["N", 0.3333, 0.5, 0.3564], ["N", 0.5, 0.8333, 0.3564], ["N", 0.5, 0.3333, 0.3564], ["N", 0.6667, 0.6667, 0.3564], ["N", 0.8333, 1.0, 0.3564], ["N", 0.6667, 0.1667, 0.3564], ["N", 0.8333, 0.5, 0.3564], ["N", 0.0, 0.8333, 0.3564], ["N", 1.0, 0.3333, 0.3564], ["H", 0.3333, 1.0, 0.3351], ["H", 0.1667, 0.1667, 0.3351], ["H", 0.3333, 0.5, 0.3351], ["H", 0.5, 0.8333, 0.3351], ["H", 0.6667, 0.6667, 0.3351], ["H", 0.6667, 0.1667, 0.3351], ["H", 0.8333, 0.5, 0.3351], ["H", 0.0, 0.8333, 0.3351], ["H", 1.0, 0.3333, 0.3351], ["Ga", 0.9964, 0.4906, 0.001], ["Ga", 0.171, 0.8278, 0.0019], ["Ga", 0.0063, 0.9977, 0.0008], ["Ga", 0.1636, 0.3278, 0.0007], ["Ga", 0.3326, 0.6603, 0.0013], ["Ga", 0.3316, 0.1615, 0.0012], ["Ga", 0.5036, 0.5006, 0.0001], ["Ga", 0.6624, 0.8266, 0.9992], ["Ga", 0.497, 0.9943, 0.9996], ["Ga", 0.6637, 0.3313, 0.9993], ["Ga", 0.8455, 0.6685, 0.0013], ["Ga", 0.8299, 0.1643, 0.9996], ["N", 0.1639, 0.6564, 0.0142], ["N", 0.3341, 0.9972, 0.0143], ["N", 0.1683, 0.1656, 0.0142], ["N", 0.3337, 0.4942, 0.0131], ["N", 0.4989, 0.8288, 0.014], ["N", 0.4986, 0.3316, 0.013], ["N", 0.6726, 0.6664, 0.0132], ["N", 0.8331, 0.9964, 0.0113], ["N", 0.6629, 0.1637, 0.0127], ["N", 0.8315, 0.4938, 0.0139], ["N", 0.0079, 0.8345, 0.0149], ["N", 0.996, 0.3256, 0.0142], ["Ga", 0.1662, 0.665, 0.0548], ["Ga", 0.3338, 0.9997, 0.0547], ["Ga", 0.1671, 0.1667, 0.0547], ["Ga", 0.3336, 0.4992, 0.0543], ["Ga", 0.5002, 0.8331, 0.0544], ["Ga", 0.5002, 0.3334, 0.0542], ["Ga", 0.6676, 0.667, 0.0541], ["Ga", 0.8331, 0.9995, 0.0536], ["Ga", 0.666, 0.1664, 0.0539], ["Ga", 0.8329, 0.4989, 0.0545], ["Ga", 0.0011, 0.8336, 0.0551], ["Ga", 0.9993, 0.3323, 0.0547], ["N", 0.0, 0.5, 0.0678], ["N", 0.1667, 0.8333, 0.0678], ["N", 0.0, 0.0, 0.0678], ["N", 0.1667, 0.3333, 0.0678], ["N", 0.3333, 0.6667, 0.0678], ["N", 0.3333, 0.1667, 0.0678], ["N", 0.5, 0.5, 0.0678], ["N", 0.6667, 0.8333, 0.0678], ["N", 0.5, 0.0, 0.0678], ["N", 0.6667, 0.3333, 0.0678], ["N", 0.8333, 0.6667, 0.0678], ["N", 0.8333, 0.1667, 0.0678], ["Ga", 0.0, 0.5, 0.1087], ["Ga", 0.1667, 0.8333, 0.1087], ["Ga", 0.0, 0.0, 0.1087], ["Ga", 0.1667, 0.3333, 0.1087], ["Ga", 0.3333, 0.6667, 0.1087], ["Ga", 0.3333, 0.1667, 0.1087], ["Ga", 0.5, 0.5, 0.1087], ["Ga", 0.6667, 0.8333, 0.1087], ["Ga", 0.5, 0.0, 0.1087], ["Ga", 0.6667, 0.3333, 0.1087], ["Ga", 0.8333, 0.6667, 0.1087], ["Ga", 0.8333, 0.1667, 0.1087], ["N", 0.1667, 0.6667, 0.1221], ["N", 0.3333, 1.0, 0.1221], ["N", 0.1667, 0.1667, 0.1221], ["N", 0.3333, 0.5, 0.1221], ["N", 0.5, 0.8333, 0.1221], ["N", 0.5, 0.3333, 0.1221], ["N", 0.6667, 0.6667, 0.1221], ["N", 0.8333, 1.0, 0.1221], ["N", 0.6667, 0.1667, 0.1221], ["N", 0.8333, 0.5, 0.1221], ["N", 0.0, 0.8333, 0.1221], ["N", 1.0, 0.3333, 0.1221], ["Ga", 0.1667, 0.6667, 0.1631], ["Ga", 0.3333, 1.0, 0.1631], ["Ga", 0.1667, 0.1667, 0.1631], ["Ga", 0.3333, 0.5, 0.1631], ["Ga", 0.5, 0.8333, 0.1631], ["Ga", 0.5, 0.3333, 0.1631], ["Ga", 0.6667, 0.6667, 0.1631], ["Ga", 0.8333, 1.0, 0.1631], ["Ga", 0.6667, 0.1667, 0.1631], ["Ga", 0.8333, 0.5, 0.1631], ["Ga", 0.0, 0.8333, 0.1631], ["Ga", 1.0, 0.3333, 0.1631], ["N", 0.0, 0.5, 0.1765], ["N", 0.1667, 0.8333, 0.1765], ["N", 0.0, 0.0, 0.1765], ["N", 0.1667, 0.3333, 0.1765], ["N", 0.3333, 0.6667, 0.1765], ["N", 0.3333, 0.1667, 0.1765], ["N", 0.5, 0.5, 0.1765], ["N", 0.6667, 0.8333, 0.1765], ["N", 0.5, 0.0, 0.1765], ["N", 0.6667, 0.3333, 0.1765], ["N", 0.8333, 0.6667, 0.1765], ["N", 0.8333, 0.1667, 0.1765], ["Ga", 0.0, 0.5, 0.2174], ["Ga", 0.1667, 0.8333, 0.2174], ["Ga", 0.0, 0.0, 0.2174], ["Ga", 0.1667, 0.3333, 0.2174], ["Ga", 0.3333, 0.6667, 0.2174], ["Ga", 0.3333, 0.1667, 0.2174], ["Ga", 0.5, 0.5, 0.2174], ["Ga", 0.6667, 0.8333, 0.2174], ["Ga", 0.5, 0.0, 0.2174], ["Ga", 0.6667, 0.3333, 0.2174], ["Ga", 0.8333, 0.6667, 0.2174], ["Ga", 0.8333, 0.1667, 0.2174], ["N", 0.1667, 0.6667, 0.2308], ["N", 0.3333, 1.0, 0.2308], ["N", 0.1667, 0.1667, 0.2308], ["N", 0.3333, 0.5, 0.2308], ["N", 0.5, 0.8333, 0.2308], ["N", 0.5, 0.3333, 0.2308], ["N", 0.6667, 0.6667, 0.2308], ["N", 0.8333, 1.0, 0.2308], ["N", 0.6667, 0.1667, 0.2308], ["N", 0.8333, 0.5, 0.2308], ["N", 0.0, 0.8333, 0.2308], ["N", 1.0, 0.3333, 0.2308], ["H", 0.3333, 1.0, 0.2522], ["H", 0.1667, 0.1667, 0.2522], ["H", 0.3333, 0.5, 0.2522], ["H", 0.5, 0.8333, 0.2522], ["H", 0.6667, 0.6667, 0.2522], ["H", 0.6667, 0.1667, 0.2522], ["H", 0.8333, 0.5, 0.2522], ["H", 0.0, 0.8333, 0.2522], ["H", 1.0, 0.3333, 0.2522], ["O", 0.4521, 0.584, 0.8303], ["N", 0.7078, 0.1087, 0.8149], ["Ga", 0.9958, 0.4348, 0.8276], ["Ga", 0.4969, 0.8327, 0.6421], ["O", 0.3042, 0.259, 0.8203], ["Be", 0.7834, 0.1726, 0.7311], ["O", 0.5323, 0.5268, 0.9609], ["Ga", 0.1901, 0.2132, 0.6426], ["O", 0.6812, 0.8398, 0.8399], ["O", 0.6871, 0.5054, 0.6667], ["Ga", 0.7041, 0.5403, 0.9475], ["O", 0.6637, 0.3411, 0.6245], ["Ga", 0.2085, 0.1399, 0.6954], ["Ga", 0.6693, 0.668, 0.6472], ["O", 0.2469, 0.043, 0.7792], ["O", 0.4193, 0.3865, 0.7699], ["O", 0.8718, 0.9895, 0.9272], ["Ga", 0.2046, 0.8457, 0.6979], ["O", 0.4716, 0.9584, 0.9621], ["O", 0.7439, 0.6703, 0.8136], ["O", 0.3581, 0.8189, 0.9201], ["O", 0.8817, 0.1096, 0.8611], ["O", 0.1989, 0.8051, 0.9643], ["N", 0.7745, 0.2264, 0.7634], ["Ga", 0.1404, 0.4612, 0.9374], ["Ga", 0.4769, 0.6397, 0.9398], ["Be", 0.3367, 0.8011, 0.9525], ["Ga", 0.0544, 0.9928, 0.7876], ["Ga", 0.3784, 0.2279, 0.7888], ["Be", 0.0265, 0.1431, 0.7408], ["O", 0.5399, 0.803, 0.7304], ["Ga", 0.6199, 0.3757, 0.8833], ["Ga", 0.2932, 0.4245, 0.832], ["Ga", 0.3562, 0.0335, 0.6463], ["O", 0.882, 0.8421, 0.8745], ["Ga", 0.8047, 0.581, 0.8366], ["N", 0.8287, 0.4322, 0.8176], ["Ga", 0.3054, 0.9325, 0.7591], ["Ga", 0.3237, 0.4463, 0.7458], ["Ga", 0.6142, 0.7053, 0.7114], ["N", 0.9859, 0.5149, 0.6285], ["N", 0.5575, 0.2212, 0.861], ["N", 0.6806, 0.5404, 0.8657], ["O", 0.1827, 0.7538, 0.7684], ["O", 0.0375, 0.0012, 0.8278], ["Ga", 0.6951, 0.6919, 0.8846], ["Ga", 0.9015, 0.8386, 0.9375], ["O", 0.0086, 0.2898, 0.9163], ["O", 0.1734, 0.3076, 0.728], ["N", 0.2121, 0.9899, 0.6736], ["Ga", 0.4176, 0.0481, 0.8734], ["Ga", 0.8182, 0.3292, 0.9424], ["O", 0.0507, 0.0305, 0.6254], ["Be", 0.6011, 0.6858, 0.8188], ["Ga", 0.8157, 0.4124, 0.7747], ["Ga", 0.6142, 0.9621, 0.8402], ["O", 0.3411, 0.2954, 0.6722], ["O", 0.9856, 0.4646, 0.9616], ["O", 0.4617, 0.92, 0.7758], ["O", 0.9962, 0.4096, 0.8655], ["Be", 0.1665, 0.6061, 0.766], ["O", 0.5179, 0.5012, 0.6276], ["Ga", 0.0416, 0.2767, 0.6983], ["Ga", 0.5071, 0.1514, 0.7065], ["N", 0.663, 0.3478, 0.9581], ["Ga", 0.6022, 0.1009, 0.7811], ["O", 0.5527, 0.7191, 0.9025], ["O", 0.4053, 0.0754, 0.9162], ["O", 0.9565, 0.8073, 0.7764], ["O", 0.8257, 0.6781, 0.6251], ["Ga", 0.1958, 0.1367, 0.848], ["Ga", 0.7575, 0.7026, 0.7737], ["Ga", 0.5054, 0.9174, 0.7099], ["O", 0.4824, 0.26, 0.7301], ["O", 0.0756, 0.1626, 0.6748], ["N", 0.7561, 0.5334, 0.7591], ["O", 0.336, 0.1483, 0.9623], ["N", 0.209, 0.301, 0.867], ["N", 0.9898, 0.1077, 0.7746], ["Ga", 0.872, 0.9525, 0.8472], ["O", 0.1431, 0.3345, 0.6253], ["Ga", 0.489, 0.2408, 0.9392], ["Be", 0.469, 0.9797, 0.929], ["N", 0.4559, 0.9076, 0.8608], ["Ga", 0.1567, 0.6698, 0.6432], ["Ga", 0.0507, 0.8396, 0.8795], ["O", 0.0423, 0.0041, 0.9627], ["Ga", 0.5111, 0.3582, 0.6523], ["O", 0.5906, 0.7177, 0.6751], ["O", 0.7461, 0.6761, 0.9205], ["O", 0.986, 0.6619, 0.8627], ["Ga", 0.0425, 0.8957, 0.6496], ["Ga", 0.4758, 0.7575, 0.7667], ["Ga", 0.8172, 0.5139, 0.6406], ["O", 0.3317, 0.6542, 0.9619], ["O", 0.003, 0.5188, 0.7635], ["O", 0.7937, 0.4051, 0.9077], ["O", 0.3226, 0.6904, 0.6266], ["N", 0.8817, 0.6783, 0.9625], ["O", 0.6088, 0.7378, 0.7848], ["O", 0.2242, 0.0019, 0.8663], ["O", 0.6361, 0.8165, 0.9601], ["Ga", 0.7126, 0.9857, 0.9401], ["Ga", 0.9604, 0.5217, 0.8883], ["O", 0.1367, 0.4219, 0.8142], ["Ga", 0.6513, 0.1682, 0.6393], ["N", 0.4896, 0.0036, 0.6258], ["O", 0.7763, 0.7742, 0.7322], ["O", 0.1851, 0.1643, 0.9181], ["O", 0.8976, 0.8202, 0.6741], ["Ga", 0.4819, 0.8323, 0.893], ["N", 0.363, 0.9616, 0.7215], ["Ga", 0.8644, 0.1512, 0.7878], ["O", 0.0761, 0.0418, 0.7243], ["O", 0.5383, 0.2163, 0.7962], ["O", 0.301, 0.5922, 0.7614], ["O", 0.6483, 0.1084, 0.7133], ["O", 0.4576, 0.8894, 0.6743], ["O", 0.4855, 0.3582, 0.9109], ["O", 0.1639, 0.6892, 0.6799], ["O", 0.0418, 0.775, 0.7211], ["O", 0.909, 0.1588, 0.7235], ["Ga", 0.5766, 0.4358, 0.7433], ["O", 0.132, 0.315, 0.9628], ["O", 0.5283, 0.1904, 0.6678], ["O", 0.1529, 0.8327, 0.627], ["Ga", 0.2107, 0.0219, 0.9344], ["O", 0.8025, 0.1628, 0.9598], ["O", 0.0883, 0.5866, 0.9172], ["O", 0.6107, 0.0091, 0.9137], ["Ga", 0.9931, 0.6846, 0.7547], ["Ga", 0.0216, 0.2616, 0.8778], ["Ga", 0.9821, 0.3416, 0.6417], ["Ga", 0.6624, 0.253, 0.8291], ["Ga", 0.3074, 0.3401, 0.9022], ["O", 0.6323, 0.8036, 0.625], ["O", 0.3109, 0.4891, 0.9211], ["O", 0.3408, 0.1825, 0.6254], ["N", 0.8198, 0.1841, 0.6294], ["Ga", 0.9395, 0.8622, 0.7113], ["N", 0.0675, 0.8504, 0.919], ["Ga", 0.036, 0.1559, 0.939], ["O", 0.0106, 0.3903, 0.6781], ["O", 0.4959, 0.5322, 0.7265], ["Ga", 0.0448, 0.6923, 0.9422]]}, "structure_after_r2scan": {"lattice_angstrom": [[9.567, 5.524, 0.0], [-9.567, 5.524, 0.0], [0.0, 0.0, 47.778]], "sites_fractional": [["Ga", 0.9954, 0.504, 0.5879], ["Ga", 0.1623, 0.8357, 0.5873], ["Ga", 0.0042, 0.0072, 0.5879], ["Ga", 0.1635, 0.3389, 0.5865], ["Ga", 0.3322, 0.6711, 0.5872], ["Ga", 0.3335, 0.1706, 0.5861], ["Ga", 0.5008, 0.5025, 0.5887], ["Ga", 0.6641, 0.8347, 0.5867], ["Ga", 0.4953, 0.0026, 0.5861], ["Ga", 0.6643, 0.3354, 0.5851], ["Ga", 0.8302, 0.6723, 0.5855], ["Ga", 0.8295, 0.1694, 0.5899], ["N", 0.1639, 0.6693, 0.5741], ["N", 0.3274, 0.0011, 0.5734], ["N", 0.1681, 0.174, 0.5735], ["N", 0.3343, 0.5044, 0.5749], ["N", 0.4981, 0.8364, 0.5732], ["N", 0.4987, 0.337, 0.5732], ["N", 0.663, 0.6683, 0.5732], ["N", 0.8343, 0.0037, 0.5753], ["N", 0.6647, 0.1684, 0.5731], ["N", 0.8312, 0.5044, 0.5734], ["N", 0.9986, 0.8382, 0.5737], ["N", 0.996, 0.3371, 0.5741], ["Ga", 0.1662, 0.6668, 0.5332], ["Ga", 0.3325, 0.9999, 0.5328], ["Ga", 0.1668, 0.1676, 0.5329], ["Ga", 0.334, 0.5007, 0.5335], ["Ga", 0.4998, 0.8336, 0.5328], ["Ga", 0.4998, 0.3342, 0.5327], ["Ga", 0.6657, 0.6665, 0.5328], ["Ga", 0.8338, 0.001, 0.5338], ["Ga", 0.6671, 0.1666, 0.5328], ["Ga", 0.8336, 0.5006, 0.5327], ["Ga", 0.0002, 0.8344, 0.5329], ["Ga", 0.9988, 0.3335, 0.5334], ["N", 0.0, 0.5, 0.5195], ["N", 0.1667, 0.8333, 0.5195], ["N", 0.0, 0.0, 0.5195], ["N", 0.1667, 0.3333, 0.5195], ["N", 0.3333, 0.6667, 0.5195], ["N", 0.3333, 0.1667, 0.5195], ["N", 0.5, 0.5, 0.5195], ["N", 0.6667, 0.8333, 0.5195], ["N", 0.5, 0.0, 0.5195], ["N", 0.6667, 0.3333, 0.5195], ["N", 0.8333, 0.6667, 0.5195], ["N", 0.8333, 0.1667, 0.5195], ["Ga", 0.0, 0.5, 0.4785], ["Ga", 0.1667, 0.8333, 0.4785], ["Ga", 0.0, 0.0, 0.4785], ["Ga", 0.1667, 0.3333, 0.4785], ["Ga", 0.3333, 0.6667, 0.4785], ["Ga", 0.3333, 0.1667, 0.4785], ["Ga", 0.5, 0.5, 0.4785], ["Ga", 0.6667, 0.8333, 0.4785], ["Ga", 0.5, 0.0, 0.4785], ["Ga", 0.6667, 0.3333, 0.4785], ["Ga", 0.8333, 0.6667, 0.4785], ["Ga", 0.8333, 0.1667, 0.4785], ["N", 0.1667, 0.6667, 0.4651], ["N", 0.3333, 1.0, 0.4651], ["N", 0.1667, 0.1667, 0.4651], ["N", 0.3333, 0.5, 0.4651], ["N", 0.5, 0.8333, 0.4651], ["N", 0.5, 0.3333, 0.4651], ["N", 0.6667, 0.6667, 0.4651], ["N", 0.8333, 1.0, 0.4651], ["N", 0.6667, 0.1667, 0.4651], ["N", 0.8333, 0.5, 0.4651], ["N", 0.0, 0.8333, 0.4651], ["N", 1.0, 0.3333, 0.4651], ["Ga", 0.1667, 0.6667, 0.4242], ["Ga", 0.3333, 1.0, 0.4242], ["Ga", 0.1667, 0.1667, 0.4242], ["Ga", 0.3333, 0.5, 0.4242], ["Ga", 0.5, 0.8333, 0.4242], ["Ga", 0.5, 0.3333, 0.4242], ["Ga", 0.6667, 0.6667, 0.4242], ["Ga", 0.8333, 1.0, 0.4242], ["Ga", 0.6667, 0.1667, 0.4242], ["Ga", 0.8333, 0.5, 0.4242], ["Ga", 0.0, 0.8333, 0.4242], ["Ga", 1.0, 0.3333, 0.4242], ["N", 0.0, 0.5, 0.4108], ["N", 0.1667, 0.8333, 0.4108], ["N", 0.0, 0.0, 0.4108], ["N", 0.1667, 0.3333, 0.4108], ["N", 0.3333, 0.6667, 0.4108], ["N", 0.3333, 0.1667, 0.4108], ["N", 0.5, 0.5, 0.4108], ["N", 0.6667, 0.8333, 0.4108], ["N", 0.5, 0.0, 0.4108], ["N", 0.6667, 0.3333, 0.4108], ["N", 0.8333, 0.6667, 0.4108], ["N", 0.8333, 0.1667, 0.4108], ["Ga", 0.0, 0.5, 0.3698], ["Ga", 0.1667, 0.8333, 0.3698], ["Ga", 0.0, 0.0, 0.3698], ["Ga", 0.1667, 0.3333, 0.3698], ["Ga", 0.3333, 0.6667, 0.3698], ["Ga", 0.3333, 0.1667, 0.3698], ["Ga", 0.5, 0.5, 0.3698], ["Ga", 0.6667, 0.8333, 0.3698], ["Ga", 0.5, 0.0, 0.3698], ["Ga", 0.6667, 0.3333, 0.3698], ["Ga", 0.8333, 0.6667, 0.3698], ["Ga", 0.8333, 0.1667, 0.3698], ["N", 0.1667, 0.6667, 0.3564], ["N", 0.3333, 1.0, 0.3564], ["N", 0.1667, 0.1667, 0.3564], ["N", 0.3333, 0.5, 0.3564], ["N", 0.5, 0.8333, 0.3564], ["N", 0.5, 0.3333, 0.3564], ["N", 0.6667, 0.6667, 0.3564], ["N", 0.8333, 1.0, 0.3564], ["N", 0.6667, 0.1667, 0.3564], ["N", 0.8333, 0.5, 0.3564], ["N", 0.0, 0.8333, 0.3564], ["N", 1.0, 0.3333, 0.3564], ["H", 0.3333, 1.0, 0.3351], ["H", 0.1667, 0.1667, 0.3351], ["H", 0.3333, 0.5, 0.3351], ["H", 0.5, 0.8333, 0.3351], ["H", 0.6667, 0.6667, 0.3351], ["H", 0.6667, 0.1667, 0.3351], ["H", 0.8333, 0.5, 0.3351], ["H", 0.0, 0.8333, 0.3351], ["H", 1.0, 0.3333, 0.3351], ["Ga", 0.9985, 0.4912, 0.0008], ["Ga", 0.1732, 0.8284, 0.0015], ["Ga", 0.0082, 0.9982, 0.0005], ["Ga", 0.1657, 0.3281, 0.0006], ["Ga", 0.3347, 0.6608, 0.001], ["Ga", 0.3335, 0.1618, 0.0007], ["Ga", 0.5057, 0.5012, 0.9998], ["Ga", 0.6646, 0.8274, 0.9989], ["Ga", 0.499, 0.9946, 0.9994], ["Ga", 0.6662, 0.3321, 0.999], ["Ga", 0.848, 0.6693, 0.0009], ["Ga", 0.8322, 0.1647, 0.9994], ["N", 0.166, 0.6569, 0.0141], ["N", 0.3361, 0.9975, 0.0142], ["N", 0.1705, 0.1659, 0.0141], ["N", 0.336, 0.4949, 0.013], ["N", 0.5008, 0.8291, 0.0138], ["N", 0.5006, 0.332, 0.0128], ["N", 0.6746, 0.6671, 0.0131], ["N", 0.8351, 0.9971, 0.0113], ["N", 0.6652, 0.1643, 0.0125], ["N", 0.8337, 0.4946, 0.0138], ["N", 0.0102, 0.8352, 0.0147], ["N", 0.9981, 0.3261, 0.0141], ["Ga", 0.1664, 0.6651, 0.0547], ["Ga", 0.3339, 0.9998, 0.0546], ["Ga", 0.1674, 0.1668, 0.0546], ["Ga", 0.3338, 0.4993, 0.0542], ["Ga", 0.5003, 0.8332, 0.0543], ["Ga", 0.5003, 0.3334, 0.054], ["Ga", 0.6679, 0.6672, 0.054], ["Ga", 0.8333, 0.9996, 0.0535], ["Ga", 0.6662, 0.1665, 0.0538], ["Ga", 0.8331, 0.499, 0.0544], ["Ga", 0.0014, 0.8337, 0.0549], ["Ga", 0.9994, 0.3323, 0.0546], ["N", 0.0, 0.5, 0.0678], ["N", 0.1667, 0.8333, 0.0678], ["N", 0.0, 0.0, 0.0678], ["N", 0.1667, 0.3333, 0.0678], ["N", 0.3333, 0.6667, 0.0678], ["N", 0.3333, 0.1667, 0.0678], ["N", 0.5, 0.5, 0.0678], ["N", 0.6667, 0.8333, 0.0678], ["N", 0.5, 0.0, 0.0678], ["N", 0.6667, 0.3333, 0.0678], ["N", 0.8333, 0.6667, 0.0678], ["N", 0.8333, 0.1667, 0.0678], ["Ga", 0.0, 0.5, 0.1087], ["Ga", 0.1667, 0.8333, 0.1087], ["Ga", 0.0, 0.0, 0.1087], ["Ga", 0.1667, 0.3333, 0.1087], ["Ga", 0.3333, 0.6667, 0.1087], ["Ga", 0.3333, 0.1667, 0.1087], ["Ga", 0.5, 0.5, 0.1087], ["Ga", 0.6667, 0.8333, 0.1087], ["Ga", 0.5, 0.0, 0.1087], ["Ga", 0.6667, 0.3333, 0.1087], ["Ga", 0.8333, 0.6667, 0.1087], ["Ga", 0.8333, 0.1667, 0.1087], ["N", 0.1667, 0.6667, 0.1221], ["N", 0.3333, 1.0, 0.1221], ["N", 0.1667, 0.1667, 0.1221], ["N", 0.3333, 0.5, 0.1221], ["N", 0.5, 0.8333, 0.1221], ["N", 0.5, 0.3333, 0.1221], ["N", 0.6667, 0.6667, 0.1221], ["N", 0.8333, 1.0, 0.1221], ["N", 0.6667, 0.1667, 0.1221], ["N", 0.8333, 0.5, 0.1221], ["N", 0.0, 0.8333, 0.1221], ["N", 1.0, 0.3333, 0.1221], ["Ga", 0.1667, 0.6667, 0.1631], ["Ga", 0.3333, 1.0, 0.1631], ["Ga", 0.1667, 0.1667, 0.1631], ["Ga", 0.3333, 0.5, 0.1631], ["Ga", 0.5, 0.8333, 0.1631], ["Ga", 0.5, 0.3333, 0.1631], ["Ga", 0.6667, 0.6667, 0.1631], ["Ga", 0.8333, 1.0, 0.1631], ["Ga", 0.6667, 0.1667, 0.1631], ["Ga", 0.8333, 0.5, 0.1631], ["Ga", 0.0, 0.8333, 0.1631], ["Ga", 1.0, 0.3333, 0.1631], ["N", 0.0, 0.5, 0.1765], ["N", 0.1667, 0.8333, 0.1765], ["N", 0.0, 0.0, 0.1765], ["N", 0.1667, 0.3333, 0.1765], ["N", 0.3333, 0.6667, 0.1765], ["N", 0.3333, 0.1667, 0.1765], ["N", 0.5, 0.5, 0.1765], ["N", 0.6667, 0.8333, 0.1765], ["N", 0.5, 0.0, 0.1765], ["N", 0.6667, 0.3333, 0.1765], ["N", 0.8333, 0.6667, 0.1765], ["N", 0.8333, 0.1667, 0.1765], ["Ga", 0.0, 0.5, 0.2174], ["Ga", 0.1667, 0.8333, 0.2174], ["Ga", 0.0, 0.0, 0.2174], ["Ga", 0.1667, 0.3333, 0.2174], ["Ga", 0.3333, 0.6667, 0.2174], ["Ga", 0.3333, 0.1667, 0.2174], ["Ga", 0.5, 0.5, 0.2174], ["Ga", 0.6667, 0.8333, 0.2174], ["Ga", 0.5, 0.0, 0.2174], ["Ga", 0.6667, 0.3333, 0.2174], ["Ga", 0.8333, 0.6667, 0.2174], ["Ga", 0.8333, 0.1667, 0.2174], ["N", 0.1667, 0.6667, 0.2308], ["N", 0.3333, 1.0, 0.2308], ["N", 0.1667, 0.1667, 0.2308], ["N", 0.3333, 0.5, 0.2308], ["N", 0.5, 0.8333, 0.2308], ["N", 0.5, 0.3333, 0.2308], ["N", 0.6667, 0.6667, 0.2308], ["N", 0.8333, 1.0, 0.2308], ["N", 0.6667, 0.1667, 0.2308], ["N", 0.8333, 0.5, 0.2308], ["N", 0.0, 0.8333, 0.2308], ["N", 1.0, 0.3333, 0.2308], ["H", 0.3333, 1.0, 0.2522], ["H", 0.1667, 0.1667, 0.2522], ["H", 0.3333, 0.5, 0.2522], ["H", 0.5, 0.8333, 0.2522], ["H", 0.6667, 0.6667, 0.2522], ["H", 0.6667, 0.1667, 0.2522], ["H", 0.8333, 0.5, 0.2522], ["H", 0.0, 0.8333, 0.2522], ["H", 1.0, 0.3333, 0.2522], ["O", 0.4645, 0.5833, 0.829], ["N", 0.7162, 0.1053, 0.8152], ["Ga", 0.0084, 0.4349, 0.8276], ["Ga", 0.5, 0.8351, 0.6414], ["O", 0.3117, 0.2562, 0.8194], ["Be", 0.7935, 0.1716, 0.7313], ["O", 0.5381, 0.5288, 0.9608], ["Ga", 0.1968, 0.2143, 0.643], ["O", 0.6919, 0.8383, 0.8399], ["O", 0.6908, 0.5051, 0.6667], ["Ga", 0.7096, 0.5419, 0.9473], ["O", 0.6673, 0.3407, 0.6246], ["Ga", 0.2153, 0.1485, 0.6969], ["Ga", 0.6708, 0.6651, 0.6467], ["O", 0.2586, 0.0404, 0.7787], ["O", 0.4324, 0.3839, 0.7694], ["O", 0.8789, 0.9905, 0.9261], ["Ga", 0.2167, 0.8474, 0.698], ["O", 0.4766, 0.9587, 0.962], ["O", 0.758, 0.6707, 0.8135], ["O", 0.3654, 0.8194, 0.9199], ["O", 0.8989, 0.1133, 0.86], ["O", 0.2046, 0.8055, 0.9641], ["N", 0.7838, 0.2218, 0.7637], ["Ga", 0.1472, 0.4604, 0.937], ["Ga", 0.4823, 0.6398, 0.9394], ["Be", 0.3421, 0.8011, 0.9522], ["Ga", 0.0667, 0.9878, 0.788], ["Ga", 0.3905, 0.2253, 0.7885], ["Be", 0.0099, 0.1102, 0.7411], ["O", 0.55, 0.7979, 0.7302], ["Ga", 0.6301, 0.3747, 0.8834], ["Ga", 0.3055, 0.4238, 0.8313], ["Ga", 0.3644, 0.0373, 0.6472], ["O", 0.8907, 0.8408, 0.8744], ["Ga", 0.815, 0.5784, 0.8366], ["N", 0.84, 0.4294, 0.8179], ["Ga", 0.3177, 0.9282, 0.7591], ["Ga", 0.3413, 0.4437, 0.7443], ["Ga", 0.6273, 0.703, 0.7112], ["N", 0.9901, 0.5141, 0.6288], ["N", 0.5668, 0.2201, 0.861], ["N", 0.6883, 0.5379, 0.8653], ["O", 0.1969, 0.748, 0.7674], ["O", 0.0492, 0.9985, 0.828], ["Ga", 0.7034, 0.6908, 0.8839], ["Ga", 0.9084, 0.8396, 0.937], ["O", 0.0201, 0.2904, 0.9157], ["O", 0.2056, 0.3071, 0.7229], ["N", 0.2211, 0.9944, 0.6746], ["Ga", 0.4262, 0.0467, 0.873], ["Ga", 0.8233, 0.3308, 0.9425], ["O", 0.0583, 0.031, 0.6253], ["Be", 0.6147, 0.6852, 0.8181], ["Ga", 0.8288, 0.4087, 0.7752], ["Ga", 0.6209, 0.9575, 0.84], ["O", 0.3483, 0.2972, 0.6717], ["O", 0.9896, 0.4647, 0.9616], ["O", 0.4741, 0.9165, 0.7755], ["O", 0.0124, 0.4134, 0.8654], ["Be", 0.1801, 0.5997, 0.7658], ["O", 0.5209, 0.4997, 0.6272], ["Ga", 0.0535, 0.2775, 0.6987], ["Ga", 0.5192, 0.1477, 0.7071], ["N", 0.6687, 0.3497, 0.9578], ["Ga", 0.6114, 0.0982, 0.7814], ["O", 0.5599, 0.7179, 0.9022], ["O", 0.413, 0.0755, 0.9161], ["O", 0.9722, 0.8037, 0.7763], ["O", 0.8245, 0.6733, 0.6245], ["Ga", 0.2064, 0.1373, 0.8478], ["Ga", 0.7736, 0.7021, 0.7738], ["Ga", 0.5175, 0.9137, 0.7097], ["O", 0.5109, 0.2568, 0.7329], ["O", 0.0799, 0.16, 0.6746], ["N", 0.7756, 0.5342, 0.7591], ["O", 0.3414, 0.1489, 0.962], ["N", 0.223, 0.303, 0.8665], ["N", 0.9891, 0.0917, 0.7748], ["Ga", 0.8829, 0.9523, 0.847], ["O", 0.1461, 0.3332, 0.6254], ["Ga", 0.4952, 0.2409, 0.9391], ["Be", 0.4761, 0.9799, 0.9288], ["N", 0.4622, 0.9045, 0.8605], ["Ga", 0.1607, 0.6702, 0.6431], ["Ga", 0.0594, 0.8393, 0.8792], ["O", 0.0454, 0.0048, 0.9627], ["Ga", 0.5166, 0.3586, 0.6523], ["O", 0.6013, 0.7192, 0.6753], ["O", 0.7543, 0.675, 0.9198], ["O", 0.9957, 0.6613, 0.8626], ["Ga", 0.0541, 0.9013, 0.6504], ["Ga", 0.4872, 0.7528, 0.7665], ["Ga", 0.8214, 0.5138, 0.6408], ["O", 0.3378, 0.6551, 0.9616], ["O", 0.0166, 0.5119, 0.7639], ["O", 0.8034, 0.4025, 0.9073], ["O", 0.326, 0.6923, 0.626], ["N", 0.8876, 0.6796, 0.9623], ["O", 0.6231, 0.7369, 0.7844], ["O", 0.2338, 0.0022, 0.8667], ["O", 0.643, 0.8185, 0.9598], ["Ga", 0.7214, 0.9875, 0.9397], ["Ga", 0.9712, 0.5214, 0.8881], ["O", 0.1492, 0.4222, 0.8139], ["Ga", 0.6558, 0.1673, 0.6399], ["N", 0.4936, 0.005, 0.6256], ["O", 0.7878, 0.7712, 0.7325], ["O", 0.1933, 0.1642, 0.9177], ["O", 0.9077, 0.8144, 0.674], ["Ga", 0.4893, 0.8316, 0.8929], ["N", 0.376, 0.9596, 0.7214], ["Ga", 0.8724, 0.1464, 0.7884], ["O", 0.0763, 0.0323, 0.7244], ["O", 0.5483, 0.2131, 0.7968], ["O", 0.314, 0.5854, 0.7606], ["O", 0.6619, 0.1047, 0.7128], ["O", 0.473, 0.8962, 0.674], ["O", 0.4941, 0.3582, 0.9107], ["O", 0.1825, 0.6934, 0.6795], ["O", 0.0524, 0.7674, 0.7207], ["O", 0.9225, 0.1613, 0.7243], ["Ga", 0.5943, 0.4351, 0.7441], ["O", 0.1383, 0.3157, 0.9626], ["O", 0.5359, 0.1908, 0.6684], ["O", 0.1548, 0.8313, 0.6271], ["Ga", 0.2207, 0.0218, 0.9333], ["O", 0.8082, 0.1639, 0.9595], ["O", 0.097, 0.5872, 0.9173], ["O", 0.6174, 0.0094, 0.9135], ["Ga", 0.0053, 0.6777, 0.7547], ["Ga", 0.036, 0.2641, 0.8773], ["Ga", 0.986, 0.3403, 0.6424], ["Ga", 0.6736, 0.2505, 0.8293], ["Ga", 0.317, 0.3406, 0.902], ["O", 0.6329, 0.8017, 0.6246], ["O", 0.3184, 0.489, 0.9208], ["O", 0.3466, 0.1823, 0.6254], ["N", 0.824, 0.1851, 0.6292], ["Ga", 0.9488, 0.8522, 0.7112], ["N", 0.0738, 0.8503, 0.9188], ["Ga", 0.0443, 0.1557, 0.9387], ["O", 0.0101, 0.3848, 0.679], ["O", 0.5147, 0.5276, 0.7256], ["Ga", 0.0509, 0.6927, 0.942]]}, "definitions": "The barrier for holes is the channel's valence edge less the insulator's, and that for electrons is the insulator's conduction edge less the channel's. By our own rule, the glass's valence edge passes over one filled level for every 20 anions, which in oxides usually puts it 0.2 to 0.7 eV under the highest, and with nitrogen can put it further. Its conduction edge passes over up to as many empty levels that are spread over fewer than ten atoms.", "run_times": ["r²SCAN and HSE06 on the channel's crystal (4 atoms): 11 s on 16 vCPUs (Intel Xeon).", "melt, quench and vibrations of the glass with PET-MAD, 6 runs (132 atoms): 1,112 to 2,345 s each on 4 vCPUs (AMD EPYC, Intel Xeon).", "r²SCAN relaxation of the glass in the DFT code, 6 runs (132 atoms): 238 to 666 s each on 16 vCPUs (AMD EPYC).", "levels of the glass in the DFT code, once with HSE06 and twice with dielectric-dependent PBE0, 6 runs (132 atoms): 430 to 1,389 s each on 16 vCPUs (AMD EPYC, Intel Xeon).", "melt and quench of the insulator on the channel with PET-MAD, 10 runs (313 atoms): 888 to 1,749 s each on 16 vCPUs (AMD EPYC, Intel Xeon).", "r²SCAN relaxation of the stack in the DFT code, 10 runs (403 atoms): 403 to 1,010 s each on 16 vCPUs (AMD EPYC, Intel Xeon)."]}